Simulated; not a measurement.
{"formula": "Ni(NO3)2", "space_group": "Pa-3", "property": "orbital make-up of the electronic states", "method": {"name": "r²SCAN+U (U = 2.4 eV on Ni), with Löwdin's projections of the states", "program": "our DFT code", "known_error": "In our tests on eleven compounds of Cr to Ni, VASP's U, which acts on other orbitals than our DFT code's, gave the d states 1 to 9 points more of the valence edge, in one made the lowest empty state another band's, and moved the d states' centre up by up to 0.4 eV and the anion's p down by up to 0.6 in the five where those were compared, while another choice of orbitals often changes a share by 10 to 60% of itself."}, "notes": ["Our DFT code projects the states on free atoms' orbitals, made orthogonal by Löwdin's method, and our own script averages over energy, so counts and shares are approximate.", "A shell's centre is the mean energy of the middle 80% of its filled states, over all its element's atoms, and its marks are the means around their 10% and 90% points. Its count includes its share of the bonds, so a formally empty shell has one too.", "What a shell has below the lowest energy that is counted, as in the 2s bands of N, O and F, is left out, so its count can be short.", "Energies are from the valence-band top, and states are counted down to −12 eV. A shell may have gaps between its marks, so its centre is a mean and needn't be a level. Weight in a distant band can pull a mark far out, and the centre too.", "The U lowers the filled states of the shell that it acts on and raises the empty ones, so these figures depend on its size.", "The shares of the highest filled and the lowest empty state are means over any states that are degenerate with them. Those within 0.3 eV can differ, since a flatter band nearby can outweigh that state.", "The rest of the states lies in shells that aren't named, such as most elements' outer s, or in no orbital, as between the atoms. Most metals' empty p shells aren't projected on, so their neighbours' counts and shares take in part of that weight.", "The remaining notes are on the crystal's structure and ground state.", "In our tests on oxides of divalent Mn or Ni, the gap in r²SCAN with a U was mostly too narrow, by up to 1.8 eV.", "r²SCAN+U can choose the wrong magnetic order, or give one to a crystal that really has none."], "caution": "The crystal's structure or ground state is in some doubt; see the notes after the results.", "values": {"filled_shells": {"Ni 3d": {"electrons_per_atom": 8.2, "centre_eV": -2.8, "lower_mark_eV": -5.1, "upper_mark_eV": -1.2}, "N 2p": {"electrons_per_atom": 1.8, "centre_eV": -8.11, "lower_mark_eV": -8.7, "upper_mark_eV": -7.5}, "O 2p": {"electrons_per_atom": 4.5, "centre_eV": -3.62, "lower_mark_eV": -9.0, "upper_mark_eV": -0.9}}, "shares_within_0.3_eV_of_the_valence_band_top_percent": {"O 2p": 87, "Ni 3d": 12, "the rest": 1}, "shares_within_0.3_eV_of_the_conduction_band_bottom_percent": {"O 2p": 41, "Ni 3d": 30, "N 2p": 25, "the rest": 3}, "shares_of_the_highest_filled_state_percent": {"O 2p": 86, "Ni 3d": 13, "the rest": 1}, "shares_of_the_lowest_empty_state_percent": {"O 2p": 56, "N 2p": 38, "the rest": 5}, "other_spins_edge_below_the_valence_band_top_eV": 0.69, "other_spins_edge_above_the_conduction_band_bottom_eV": 0.01, "top_and_bottom_have_opposite_spins": false}, "structure": {"cell": {"a": 7.409}, "sites": [["Ni", "4a", 0, 0, 0], ["N", "8c", 0.322, 0.322, 0.322], ["O", "24d", 0.0572, 0.7046, 0.3179]], "relaxed_in": "r²SCAN+U (U = 2.4 eV on Ni)", "starting_structure": "a calculated one from the Open Quantum Materials Database"}, "ground_state": {"method": "r²SCAN+U", "program": "our DFT code", "energy_above_hull_meV_per_atom": 0, "magnetic_order": "ferromagnetic", "kind_of_order_is_decided_in_this_method": false}, "notes_on_the_results": {"notes": ["The remaining notes are on the crystal's structure and ground state.", "The magnetic order is undecided, since the lowest states are too close to rank with confidence.", "The gap depends on the order: in r²SCAN+U and on the same k-points, another state, with opposed spins and no net moment, has a gap that is 0.08 eV wider."]}, "run_times": {"this_property": ["Our DFT code, r²SCAN+U single point with density of states (36 atoms, 4×4×4 k-mesh, 8×8×8 k-mesh for the density of states, spin-polarised): 63 s on 16 vCPUs (AMD EPYC)."]}}